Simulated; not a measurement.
{"formula": "Ba4Co3NbO12", "space_group": "P1", "property": "infrared spectrum", "method": {"name": "r²SCAN+U (U = 2.3 eV on Co), from the harmonic vibrations at Γ and the Born charges, with those charges from Berry phases, and with the electronic permittivity in PBEsol+U (U = 3.32 eV on Co)", "program": "dft", "known_error": "In our tests of r²SCAN on 200 measured infrared and Raman lines of 41 crystals, half of the frequencies were within 1.6% and nine in ten within 7%, soft ones worst, but no intensity was compared with a measurement; none of those tests was on a magnet."}, "notes": ["By symmetry, the optical modes are 57A, seen in both Raman and infrared spectra.", "Only a few kinds of bond are examined in naming a mode's motion, so it may also stretch others.", "The lines are at their harmonic, transverse frequencies. Stability away from Γ wasn't calculated. Intensities are areas, averaged over directions and for a mole of the formula as it's written. A relative one has the largest as 100. Only the main shares of the kinetic energy are given.", "The remaining notes are on the crystal's structure and ground state.", "In our tests on oxides, the gap in r²SCAN with a U missed measured ones by 0.5 eV on average, and was about as often too wide as too narrow.", "r²SCAN+U can choose the wrong magnetic order, or give one to a crystal that really has none.", "With a U, an order of the d orbitals can distort a crystal far more than it really does."], "caution": "Some of these results are doubtful; see the notes after them.", "values": {"infrared_active_lines": 57, "strongest_line_cm-1": 490, "its_intensity_km_per_mol": 2658, "total_intensity_km_per_mol": 22486, "highest_polar_longitudinal_frequency_cm-1": 790, "lines": [{"frequency_cm-1": 92, "symmetry": "A", "relative_intensity": 0, "raman_active": true, "kinetic_energy": "Ba 82%"}, {"frequency_cm-1": 93, "symmetry": "A", "relative_intensity": 6, "raman_active": true, "kinetic_energy": "Ba 88%"}, {"frequency_cm-1": 93, "symmetry": "A", "relative_intensity": 2, "raman_active": true, "kinetic_energy": "Ba 83%"}, {"frequency_cm-1": 95, "symmetry": "A", "relative_intensity": 0, "raman_active": true, "kinetic_energy": "Ba 78%"}, {"frequency_cm-1": 96, "symmetry": "A", "relative_intensity": 0, "raman_active": true, "kinetic_energy": "Ba 79%"}, {"frequency_cm-1": 101, "symmetry": "A", "relative_intensity": 0, "raman_active": true, "kinetic_energy": "Ba 97%"}, {"frequency_cm-1": 106, "symmetry": "A", "relative_intensity": 1, "raman_active": true, "kinetic_energy": "Ba 99%"}, {"frequency_cm-1": 114, "symmetry": "A", "relative_intensity": 10, "raman_active": true, "kinetic_energy": "Ba 57%, Co 17%, O 17%"}, {"frequency_cm-1": 120, "symmetry": "A", "relative_intensity": 0, "raman_active": true, "kinetic_energy": "Ba 88%"}, {"frequency_cm-1": 122, "symmetry": "A", "relative_intensity": 0, "raman_active": true, "kinetic_energy": "Ba 93%"}, {"frequency_cm-1": 150, "symmetry": "A", "relative_intensity": 28, "raman_active": true, "kinetic_energy": "Ba 46%, O 32%, Co 16%"}, {"frequency_cm-1": 151, "symmetry": "A", "relative_intensity": 24, "raman_active": true, "kinetic_energy": "Ba 47%, O 25%, Co 21%"}, {"frequency_cm-1": 153, "symmetry": "A", "relative_intensity": 1, "raman_active": true, "kinetic_energy": "O 53%, Ba 31%"}, {"frequency_cm-1": 156, "symmetry": "A", "relative_intensity": 0, "raman_active": true, "kinetic_energy": "O 59%, Ba 28%"}, {"frequency_cm-1": 171, "symmetry": "A", "relative_intensity": 0, "raman_active": true, "kinetic_energy": "O 97%"}, {"frequency_cm-1": 176, "symmetry": "A", "relative_intensity": 0, "raman_active": true, "kinetic_energy": "O 52%, Co 27%"}, {"frequency_cm-1": 182, "symmetry": "A", "relative_intensity": 1, "raman_active": true, "kinetic_energy": "O 47%, Co 25%"}, {"frequency_cm-1": 205, "symmetry": "A", "relative_intensity": 0, "raman_active": true, "kinetic_energy": "O 55%, Co 38%"}, {"frequency_cm-1": 237, "symmetry": "A", "relative_intensity": 1, "raman_active": true, "kinetic_energy": "O 65%, Co 30%"}, {"frequency_cm-1": 244, "symmetry": "A", "relative_intensity": 8, "raman_active": true, "kinetic_energy": "Nb 55%, O 27%, Co 16%"}, {"frequency_cm-1": 246, "symmetry": "A", "relative_intensity": 1, "raman_active": true, "kinetic_energy": "O 95%"}, {"frequency_cm-1": 251, "symmetry": "A", "relative_intensity": 45, "raman_active": true, "kinetic_energy": "O 73%, Nb 25%"}, {"frequency_cm-1": 265, "symmetry": "A", "relative_intensity": 20, "raman_active": true, "kinetic_energy": "O 79%, Nb 19%"}, {"frequency_cm-1": 294, "symmetry": "A", "relative_intensity": 27, "raman_active": true, "kinetic_energy": "O 64%, Nb 34%"}, {"frequency_cm-1": 302, "symmetry": "A", "relative_intensity": 3, "raman_active": true, "kinetic_energy": "Co 64%, O 34%"}, {"frequency_cm-1": 303, "symmetry": "A", "relative_intensity": 1, "raman_active": true, "kinetic_energy": "O 74%, Co 22%"}, {"frequency_cm-1": 311, "symmetry": "A", "relative_intensity": 29, "raman_active": true, "kinetic_energy": "O 57%, Co 22%, Nb 21%"}, {"frequency_cm-1": 316, "symmetry": "A", "relative_intensity": 10, "raman_active": true, "kinetic_energy": "O 85%"}, {"frequency_cm-1": 326, "symmetry": "A", "relative_intensity": 4, "raman_active": true, "kinetic_energy": "O 82%"}, {"frequency_cm-1": 339, "symmetry": "A", "relative_intensity": 35, "raman_active": true, "kinetic_energy": "Co 55%, O 45%"}, {"frequency_cm-1": 344, "symmetry": "A", "relative_intensity": 29, "raman_active": true, "kinetic_energy": "O 65%, Co 34%"}, {"frequency_cm-1": 368, "symmetry": "A", "relative_intensity": 93, "raman_active": true, "kinetic_energy": "O 69%, Co 18%"}, {"frequency_cm-1": 403, "symmetry": "A", "relative_intensity": 2, "raman_active": true, "kinetic_energy": "O 93%"}, {"frequency_cm-1": 405, "symmetry": "A", "relative_intensity": 0, "raman_active": true, "kinetic_energy": "O 100%"}, {"frequency_cm-1": 410, "symmetry": "A", "relative_intensity": 3, "raman_active": true, "kinetic_energy": "O 81%, Co 18%", "motion": "stretches Co–O"}, {"frequency_cm-1": 413, "symmetry": "A", "relative_intensity": 7, "raman_active": true, "kinetic_energy": "O 85%"}, {"frequency_cm-1": 418, "symmetry": "A", "relative_intensity": 6, "raman_active": true, "kinetic_energy": "O 86%"}, {"frequency_cm-1": 423, "symmetry": "A", "relative_intensity": 5, "raman_active": true, "kinetic_energy": "O 79%, Co 20%"}, {"frequency_cm-1": 429, "symmetry": "A", "relative_intensity": 6, "raman_active": true, "kinetic_energy": "O 87%"}, {"frequency_cm-1": 435, "symmetry": "A", "relative_intensity": 8, "raman_active": true, "kinetic_energy": "O 88%"}, {"frequency_cm-1": 448, "symmetry": "A", "relative_intensity": 4, "raman_active": true, "kinetic_energy": "O 86%"}, {"frequency_cm-1": 450, "symmetry": "A", "relative_intensity": 26, "raman_active": true, "kinetic_energy": "Co 71%, O 26%"}, {"frequency_cm-1": 457, "symmetry": "A", "relative_intensity": 4, "raman_active": true, "kinetic_energy": "O 91%", "motion": "stretches Co–O"}, {"frequency_cm-1": 490, "symmetry": "A", "relative_intensity": 100, "raman_active": true, "kinetic_energy": "O 80%, Co 20%", "motion": "stretches Co–O"}, {"frequency_cm-1": 494, "symmetry": "A", "relative_intensity": 35, "raman_active": true, "kinetic_energy": "O 93%", "motion": "stretches Co–O"}, {"frequency_cm-1": 499, "symmetry": "A", "relative_intensity": 21, "raman_active": true, "kinetic_energy": "O 88%", "motion": "stretches Co–O"}, {"frequency_cm-1": 513, "symmetry": "A", "relative_intensity": 70, "raman_active": true, "kinetic_energy": "O 93%", "motion": "stretches Co–O and Nb–O"}, {"frequency_cm-1": 534, "symmetry": "A", "relative_intensity": 16, "raman_active": true, "kinetic_energy": "O 91%", "motion": "stretches Co–O"}, {"frequency_cm-1": 552, "symmetry": "A", "relative_intensity": 44, "raman_active": true, "kinetic_energy": "O 70%, Co 30%", "motion": "stretches Co–O"}, {"frequency_cm-1": 562, "symmetry": "A", "relative_intensity": 13, "raman_active": true, "kinetic_energy": "O 74%, Co 25%", "motion": "stretches Co–O"}, {"frequency_cm-1": 575, "symmetry": "A", "relative_intensity": 15, "raman_active": true, "kinetic_energy": "O 75%, Co 24%", "motion": "stretches Co–O"}, {"frequency_cm-1": 589, "symmetry": "A", "relative_intensity": 13, "raman_active": true, "kinetic_energy": "O 97%", "motion": "stretches Nb–O and Co–O"}, {"frequency_cm-1": 599, "symmetry": "A", "relative_intensity": 20, "raman_active": true, "kinetic_energy": "O 95%", "motion": "stretches Nb–O and Co–O"}, {"frequency_cm-1": 619, "symmetry": "A", "relative_intensity": 34, "raman_active": true, "kinetic_energy": "O 93%", "motion": "stretches Co–O"}, {"frequency_cm-1": 640, "symmetry": "A", "relative_intensity": 0, "raman_active": true, "kinetic_energy": "O 97%", "motion": "stretches Co–O"}, {"frequency_cm-1": 675, "symmetry": "A", "relative_intensity": 9, "raman_active": true, "kinetic_energy": "O 76%, Co 20%", "motion": "stretches Co–O"}, {"frequency_cm-1": 789, "symmetry": "A", "relative_intensity": 1, "raman_active": true, "kinetic_energy": "O 97%", "motion": "stretches Co–O and Nb–O"}]}, "structure": {"cell": {"a": 5.66, "b": 5.664, "c": 9.822, "alpha": 73.47, "beta": 89.92, "gamma": 60.08}, "sites": [["Ba", "1a", 0, 0, 0], ["Ba", "1a", 0.1548, 0.6912, 0.4669], ["Ba", "1a", 0.5828, 0.8343, 0.7511], ["Ba", "1a", 0.7429, 0.517, 0.2251], ["Co", "1a", 0.2805, 0.4366, 0.847], ["Co", "1a", 0.3731, 0.2558, 0.1128], ["Co", "1a", 0.461, 0.0816, 0.377], ["Nb", "1a", 0.8696, 0.261, 0.6086], ["O", "1a", 0.0349, 0.4954, 0.9772], ["O", "1a", 0.0762, 0.8477, 0.734], ["O", "1a", 0.0808, 0.3484, 0.7368], ["O", "1a", 0.1596, 0.1786, 0.4912], ["O", "1a", 0.2703, 0.0256, 0.2412], ["O", "1a", 0.2714, 0.4618, 0.2393], ["O", "1a", 0.4698, 0.4933, 0.9791], ["O", "1a", 0.472, 0.0557, 0.9826], ["O", "1a", 0.5708, 0.3488, 0.7377], ["O", "1a", 0.6618, 0.1775, 0.4924], ["O", "1a", 0.6634, 0.673, 0.4939], ["O", "1a", 0.7105, 0.0233, 0.2427]], "relaxed_in": "r²SCAN+U (U = 2.3 eV on Co)", "starting_structure": "a guess, made by putting other elements into another crystal's structure, and relaxing or resizing it with learned potentials"}, "ground_state": {"method": "r²SCAN+U", "program": "dft", "energy_above_hull_meV_per_atom": 0, "magnetic_order": "antiferromagnetic"}, "notes_on_the_results": {"notes": ["HSE06 gave no electronic permittivity. The electrons did not reach self-consistency. So PBEsol stood in for HSE06, with a U of 3.32 eV on Co. In our tests PBEsol+U's value was 8 to 34% above HSE06's in seven magnets, and 81% in one with a narrow gap, so it doesn't compare well with another crystal's in HSE06.", "The second strongest line, at 368 cm⁻¹, is 93% as strong as the strongest, so a small error could make them change places.", "The Born charges, as means over directions and each element's atoms, are 2.95 for Ba, 3.18 for Co, 8.46 for Nb and −2.48 for O. A line's dipole needn't follow from the mean Born charges, since their principal values run from 1.61 to 5.10 for Co and from −5.95 to −1.15 for O.", "The remaining notes are on the crystal's structure and ground state.", "The crystal's structure is within 0.1 Å of space group R3m.", "The crystal's relaxation began in space group R-3m with 20 atoms in the primitive cell, and didn't keep that symmetry."]}, "run_times": {"this_property": ["r²SCAN+U finite-difference Γ-point phonons with their ground state (40 atoms, 60 k-points, spin-polarised): 6.9 h on 16 vCPUs (AMD EPYC).", "r²SCAN+U single point with Berry-phase polarisation, 121 runs (40 atoms, 112 k-points, spin-polarised): 2.4 to 6.7 min each on 16 vCPUs, summing to 8.6 h.", "HSE06 single point, with its SCF unconverged, 2 runs (40 atoms, 16 k-points, spin-polarised): 5.4 to 10 min each on 16 vCPUs (AMD EPYC).", "PBEsol+U single point, 3 runs (40 atoms, spin-polarised): from 21 s (16 k-points) to 73 s (84 k-points) on 16 vCPUs (AMD EPYC), summing to 2.2 min.", "PBEsol+U search for the lowest filling of the orbitals (40 atoms, 6 k-points, spin-polarised, light settings): 7.5 min on 4 vCPUs (AMD EPYC).", "PBEsol+U single point with band energies, 2 runs (40 atoms, 84 k-points, spin-polarised): 1.9 min (bands at 62 k-points) and 4.4 min (bands at 171 k-points) on 16 vCPUs (AMD EPYC).", "PBEsol+U DFPT permittivity and Born charges with their ground state (40 atoms, 84 k-points, 128-point k-mesh for the field's response in a reduced basis, spin-polarised): 22 min on 32 vCPUs (Intel Xeon).", "Together these used 266 vCPU-hours."]}}